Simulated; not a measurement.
{"formula": "Zr6MnTe2", "space_group": "P-62m", "property": "surface energy and work function", "of": {"face": "(1 1 -2 0)", "terminations": ["Zr, with 2 Zr at 2.23 Å beneath it as cut", "Zr, with 2 Zr at 0.29 Å and MnTe2 at 1.87 Å beneath it as cut"]}, "method": {"name": "r²SCAN on a slab", "program": "dft", "known_error": "In our r²SCAN tests on four faces of Fe and Ni, work functions were 0.25 to 1.0 eV too low, and Fe's mean surface energy matched measurement; other magnets' are untested."}, "notes": ["The slab was started in the crystal's magnetic order, and no other was tried at the face.", "The surface stress is rough: in our test on one face of a metal, it went from 0.8 to 1.9 N/m with the mesh and the thickness.", "The moments are sizes, for each element's outermost atoms, however deep those lie. Each is within a sphere whose radius is about 0.4 of its atom's shortest bond, so a change in that bond at the face changes the value by that alone.", "The cut isn't flat, but goes round some atoms.", "The cut breaks 23.9 Zr–Te (3.00 to 3.01 Å) and 15.9 Zr–Zr (3.30 Å) bonds per nm², for the two new faces together.", "The slab's two sides differ, so its energy and stress are their means, and any pair of numbers is in the order of the terminations.", "The slab is bare and stoichiometric. A learned potential (PET-OMat) chose its cut and starting positions, from which r²SCAN relaxed it, with its middle held. A reconstruction may have been missed, and no other thickness was tried.", "The values leave out spin–orbit coupling.", "The remaining notes are on the crystal's structure and ground state.", "r²SCAN can give a metal moments that are too large, or that the real one lacks, and can choose the wrong order."], "structure": {"cell": {"a": 7.752, "c": 3.738}, "sites": [["Zr", "3f", 0.4085, 0, 0], ["Zr", "3g", 0.7588, 0, 0.5], ["Mn", "1a", 0, 0, 0], ["Te", "2d", "1/3", "2/3", 0.5]], "relaxed_in": "r²SCAN", "starting_structure": "a calculated one from the Materials Project", "slab": {"atoms": 27, "thickness_A": 11.6, "surface_cell": {"a": 3.74, "b": 13.43, "gamma": 90.0}}}, "values": {"mean_surface_energy_J_per_m2": 1.32, "work_function_eV": [3.23, 3.46], "mean_tensile_surface_stress_averaged_over_directions_N_per_m": 0.8, "outer_atoms_move_out_from_slab_middle_A": [{"Zr": -0.42}, {"Zr": 0.02}], "moment_within_spheres_of_topmost_atoms_μB": [{"Mn": 2.62}, {"Mn": 2.65}], "their_moment_within_spheres_in_the_crystal_μB": [{"Mn": 2.75}, {"Mn": 2.75}]}, "ground_state": {"method": "r²SCAN", "program": "dft", "energy_above_hull_meV_per_atom": 0, "magnetic_order": "ferromagnetic"}, "notes_on_the_results": {"notes": ["Another cut of this face gives 1.28 J/m², as the mean of its two sides."]}, "run_times": {"this_property": ["The learned potential PET-OMat, first guess at the structure, which DFT may not use (9 atoms): 11 s on 4 vCPUs (AMD EPYC).", "The learned potential PET-OMat, screening and relaxations of candidate slabs, 3 runs (at most 96 atoms): from 37 s (1 face) to 2.1 min (9 faces) on 16 vCPUs, summing to 3.9 min.", "r²SCAN relaxation in a fixed cell, 4 runs (spin-polarised, cell with vacuum): from 47 s (18 atoms, 50 k-points, 6 steps) to 4.1 min (27 atoms, 25 k-points, 11 steps) on 16 vCPUs, summing to 10 min.", "r²SCAN single point, 3 runs (spin-polarised, cell with vacuum): from 71 s (18 atoms, 105 k-points) to 3.6 min (27 atoms, 75 k-points) on 16 vCPUs (Intel Xeon), summing to 6.9 min.", "r²SCAN single point, 4 runs (spin-polarised): from 75 s (9 atoms, 882 k-points) to 12 min (27 atoms, 75 k-points, cell with vacuum) on 4 vCPUs, summing to 21 min.", "Together these used 7.1 vCPU-hours.", "These runs were for 4 cuts of its faces together."]}}